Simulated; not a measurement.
{"formula": "CsCuPdF5", "space_group": "Imma", "property": "refractive index and optical absorption", "method": {"name": "r²SCAN by independent particles, moved to HSE06's gap, without excitons, local fields, phonons or spin–orbit coupling", "program": "dft", "known_error": "We have no test on magnets, and in our tests on 54 other crystals with direct gaps over 1.2 eV, it missed the refractive index measured below the gap by 3% on average."}, "notes": ["The onsets share the error of HSE06's gap. In our tests on 44 magnetic insulators of 3d metals, HSE06 missed the measured gap, mostly an edge of absorption, by 0.7 eV on average, and was usually too wide.", "The remaining notes are on the crystal's structure and ground state.", "r²SCAN can choose the wrong magnetic order, or give one to a crystal that really has none."], "caution": "Some of these results are doubtful; see the notes after them.", "values": {"refractive_index_at_long_wavelengths": 1.67, "electronic_permittivity": 2.8, "refractive_index_at_589_nm": 1.72, "refractive_index_at_589_nm_by_polarisation": {"along a": 1.67, "along b": 1.75, "along c": 1.75}, "birefringence_at_long_wavelengths": 0.082, "birefringence_at_589_nm": 0.079, "abbe_number": null, "onset_of_direct_absorption_at_1_per_μm_eV": 2.7, "onset_above_band_gap_eV": 0.09, "onset_of_direct_absorption_at_10_per_μm_eV": 3.88, "direct_absorption_at_589_nm_per_μm": 0, "efficiency_of_an_ideal_solar_cell_0.5_μm_thick_by_direct_absorption_percent": 6.6}, "structure": {"cell": {"a": 6.702, "b": 7.313, "c": 10.819}, "sites": [["Cs", "4e", 0, 0.25, 0.6043], ["Cu", "4a", 0, 0, 0], ["Pd", "4c", 0.25, 0.25, 0.25], ["F", "4e", 0, 0.25, 0.944], ["F", "16j", 0.2268, 0.0594, 0.1219]], "relaxed_in": "r²SCAN", "starting_structure": "a calculated one, made by putting other elements into a structure from the Materials Project or the Crystallography Open Database and relaxing it with the learned potential PET-OMat"}, "ground_state": {"method": "r²SCAN", "program": "dft", "energy_above_hull_meV_per_atom": 12, "magnetic_order": "antiferromagnetic"}, "notes_on_the_results": {"notes": ["Every transition is moved up by 2.34 eV, which makes the least direct gap 2.62 eV, as in HSE06. That is also its band gap.", "The transition across r²SCAN's least direct gap, at Γ, is forbidden or nearly so: its Kane energy 2|p|²/m is under 0.01 eV. No transition at that point up to 3.0 eV higher has a mean Kane energy of 1 eV.", "Some polarisation reaches 1 per μm at 2.65 eV, and each has done so by 3.60 eV. But they don't all reach it at once until 3.81 eV. By axis, it is first reached at 2.65 eV along a, 3.59 eV along b and 3.25 eV along c.", "Up to 10 eV, the mean ε₂, smoothed by 0.1 eV, has 6 peaks, of which the lowest in energy and the most prominent are 0.31 at 2.9 eV, 1.7 at 4.0 eV, 1.5 at 5.5 eV and 4.2 at 7.9 eV.", "The mean index rises by 0.0608 from 656 to 486 nm, for an Abbe number of 11.9, which doesn't count, since the crystal absorbs at or near those wavelengths.", "Sunlight (AM1.5G) offers 4.9 mA/cm² above the band gap of 2.62 eV, of which a film 500 nm thick on a mirror, with no reflection at its front, absorbs 3.1. With only the radiative loss of a perfect absorber with that gap, a film's efficiency would be 6.6%. That is as uncertain as the absorption near the edge.", "The shift exceeds the gap that it corrects, so the strength of the absorption near the edge is uncertain. Where that absorption is strong, the index is uncertain too, even at long wavelengths. In a magnet one shift for all transitions is crude, and those within an ion's own shell, which colour many such crystals, are missing.", "The remaining notes are on the crystal's structure and ground state.", "Without a U, the gap in r²SCAN of a compound with moments on an open d shell can be several times too narrow."]}, "run_times": {"this_property": ["HSE06 single point with band energies (16 atoms, 3×3×3 k-mesh, bands at 4 k-points, spin-polarised): 64 s on 16 vCPUs (Intel Xeon).", "r²SCAN single point with independent-particle optics (16 atoms, 144 k-points, 36-point k-mesh for the optics, 146 bands, k·p interpolation between the k-points, spin-polarised): 40 s on 16 vCPUs (Intel Xeon).", "r²SCAN single point with independent-particle optics (16 atoms, 144 k-points, 1 k-point for the optics, 30 empty bands, spin-polarised): 37 s on 16 vCPUs (Intel Xeon).", "Together these used 38 vCPU-minutes."]}}